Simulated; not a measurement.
{"title": "Ta dissolved in CuAl₂", "series": ["Guests in CuAl₂, on the Al site", "Guests in CuAl₂, on the Cu site", "Ta in intermetallic compounds, on a host atom's site"], "method": "Plane-wave PAW DFT in our DFT code, in a neutral periodic cell of the ideal crystal, of fixed size, at 0 K, with no zero-point energy or spin–orbit coupling. The learned potential PET-MAD-S 1.6 proposed starting structures, and gives none of the values. r²SCAN relaxed them with quicker settings: a 2×2×2 k-mesh, a smearing of 0.2 eV, coarser grids, larger cores for a host's late metals, and plane waves that fade out around 390 eV. r²SCAN's energies are single points at those structures, on a 6×6×5 mesh (interpolated from a coarser one) with that cutoff at 450 eV and a search for lower electronic and magnetic states, and are extrapolated from a smearing of 0.1 eV to none. PBEsol, RPBE and optB86b-vdW gave single points on the coarse mesh, with spin only where r²SCAN has moments and with those structures stretched to each one's own lattice, and take r²SCAN's correction for the mesh. Tantalum has 13 valence electrons.", "definitions": "A solution energy is that of putting one guest atom in the crystal, and is positive where that costs energy. The guest comes from body-centred cubic Ta. A removed host atom goes to a reservoir at either of two limits. Each is where the host meets that pure element (face-centred cubic Cu; face-centred cubic Al) or, if that comes first, where the other element's vacancies cost nothing. Each method has its own limits, which are named as in r²SCAN. These are outer bounds, which ignore antisites, the host's other compounds and any that the guest would form. A relaxation volume is by how much the defect would swell the crystal at a fixed shape (which the bulk modulus also assumes), from the cell's pressure. The strain energy is roughly what that swelling would take off the solution energy, and hasn't been taken off. A route's highest saddle includes the making of any vacancy, and so is its activation energy in equilibrium, along its easiest direction. Routes and sites that aren't listed aren't compared, and may be lower.", "known_errors": "These solution energies haven't been checked against measurements. In compounds, activation energies were on average 51% off the measured ones, and 9 of 10 were too high. That misses our mark for the values. In tests, a final mesh 1.6 times as dense moved 9 solution energies by 0.03 eV on average (0.9% of their size, and 0.06 eV at most). Cells of twice the size moved 15 solution energies by 0.05 eV on average (1.4% of their size, and 0.19 eV at most). VASP in our DFT code's place moved 9 solution energies by 0.01 eV on average (0.3% of their size, and 0.03 eV at most).", "host": {"name": "CuAl₂", "structure": "the θ phase", "space_group": "I4/mcm (140)", "r²SCAN lattice constants, Å": [6.001, 6.001, 4.801], "r²SCAN bulk modulus, GPa": 114, "supercell": "96 sites, at least 12 Å from their images", "formation energy, eV per atom": {"r²SCAN": -0.16, "PBEsol": -0.17, "RPBE": -0.15, "optB86b-vdW": -0.16}, "r²SCAN mean Bader charges, e": {"Cu": -2.1, "Al": 1.06}, "r²SCAN chemical potentials, in eV from the pure elements'": {"Cu-rich": {"Cu": 0.0, "Al": -0.24}, "Al-rich": {"Cu": -0.48, "Al": 0.0}}}, "sites": {"on the Cu site": {"solution energy, eV": {"against pure Cu": {"r²SCAN": 2.17, "PBEsol": 2.01, "RPBE": 1.81, "optB86b-vdW": 1.88}, "Cu-rich": {"r²SCAN": 2.17, "PBEsol": 2.01, "RPBE": 1.81, "optB86b-vdW": 1.88}, "Al-rich": {"r²SCAN": 1.69, "PBEsol": 1.49, "RPBE": 1.36, "optB86b-vdW": 1.4}}, "agreement": "r²SCAN, PBEsol, RPBE and optB86b-vdW put its value against pure Cu from 1.81 to 2.17 eV, a spread of 17% of r²SCAN's value.", "in r²SCAN": {"guest's nearest atoms' distances, Å": {"Cu": [2.48, 2.48], "Al": [2.66, 2.66, 2.66, 2.67, 2.67, 2.67, 2.67, 2.67]}, "guest's Bader charge, e": -1.49, "guest's Bader volume, Å³": 24.7, "guest's moment, μB": 0.0, "relaxation volume, Å³": 15.2, "those distances in the perfect crystal, Å": {"Cu": [2.4, 2.4], "Al": [2.56, 2.56, 2.56, 2.56, 2.56, 2.56, 2.56, 2.56]}, "guest's distance from the site, Å": 0.02, "largest move of a host atom, Å": 0.13, "strain energy of the fixed cell, eV": 0.06, "atoms around the guest (x y z from it, Å)": "Cu -0.02 0.00 -2.48; Cu -0.02 0.01 2.48; Al 2.13 -0.99 -1.25; Al 2.12 1.03 1.23; Al 0.97 -2.15 1.25; Al 1.00 2.15 -1.22; Al -1.04 -2.13 -1.22; Al -1.00 2.14 1.24; Al -2.15 -1.00 1.22; Al -2.16 0.99 -1.23"}}, "on the Al site": {"solution energy, eV": {"against pure Al": {"r²SCAN": 0.38, "PBEsol": 0.54, "RPBE": 0.52, "optB86b-vdW": 0.55}, "Cu-rich": {"r²SCAN": 0.14, "PBEsol": 0.28, "RPBE": 0.29, "optB86b-vdW": 0.31}, "Al-rich": {"r²SCAN": 0.38, "PBEsol": 0.54, "RPBE": 0.52, "optB86b-vdW": 0.55}}, "agreement": "r²SCAN, PBEsol, RPBE and optB86b-vdW put its value against pure Al from 0.38 to 0.55 eV, a spread of 45% of r²SCAN's value.", "in r²SCAN": {"guest's nearest atoms' distances, Å": {"Al": [2.66, 2.9, 2.9, 2.94, 2.94, 2.94, 2.94, 3.1, 3.1, 3.35, 3.35], "Cu": [2.7, 2.7, 2.7, 2.7]}, "guest's Bader charge, e": 0.1, "guest's Bader volume, Å³": 19.8, "guest's moment, μB": 0.0, "relaxation volume, Å³": 1.3, "those distances in the perfect crystal, Å": {"Cu": [2.56, 2.56, 2.56, 2.56], "Al": [2.7, 2.85, 2.85, 3.07, 3.07, 3.07, 3.07, 3.19, 3.19, 3.19, 3.19]}, "guest's distance from the site, Å": 0.24, "largest move of a host atom, Å": 0.2, "strain energy of the fixed cell, eV": 0.0, "atoms around the guest (x y z from it, Å)": "Al -1.88 1.88 0.00; Cu -0.82 -2.27 1.21; Cu -0.82 -2.27 -1.21; Cu 2.27 0.82 -1.21; Cu 2.27 0.82 1.21; Al 1.21 -1.21 -2.34; Al 1.21 -1.21 2.34; Al 0.19 1.70 -2.39; Al -1.70 -0.19 -2.39; Al 0.19 1.70 2.39; Al -1.70 -0.19 2.39; Al 1.26 2.83 0.00; Al -2.83 -1.26 0.00; Al 3.12 -1.23 0.00; Al 1.23 -3.12 0.00"}}}, "compared": {"Cu-rich": {"lowest of these sites": {"r²SCAN": "Al site", "PBEsol": "Al site", "RPBE": "Al site", "optB86b-vdW": "Al site"}, "each route's highest saddle over the guest on its lowest site, eV": {"by Al vacancies": {"r²SCAN": 1.99, "PBEsol": 1.98, "RPBE": 1.81, "optB86b-vdW": 1.88}}}, "Al-rich": {"lowest of these sites": {"r²SCAN": "Al site", "PBEsol": "Al site", "RPBE": "Al site", "optB86b-vdW": "Al site"}, "each route's highest saddle over the guest on its lowest site, eV": {"by Al vacancies": {"r²SCAN": 2.23, "PBEsol": 2.24, "RPBE": 2.04, "optB86b-vdW": 2.12}}}}, "run_times": ["r²SCAN relaxation of the perfect supercell, in our DFT code (96 atoms): 31 s on 16 vCPUs (AMD EPYC).", "r²SCAN single points at the full cutoff, on the fine mesh with a search for lower electronic states, and on the coarse mesh, in our DFT code, 3 runs (96 atoms): 420 to 613 s each on 16 vCPUs (AMD EPYC).", "single points in PBEsol, RPBE, optB86b-vdW, in our DFT code, 3 runs (96 atoms): 53 to 111 s each on 8 vCPUs (AMD EPYC).", "relaxations of a reference crystal or molecule in each functional, in our DFT code, 8 runs (1 to 6 atoms): 5 to 119 s each on 8 vCPUs (AMD EPYC).", "a search for single sites' forms with the learned potential PET-MAD-S 1.6, which only proposes structures, 2 runs (96 atoms): 66 to 80 s each on 4 vCPUs (AMD EPYC).", "r²SCAN relaxations of one site, in our DFT code, 2 runs (96 atoms): 87 to 166 s each on 8 vCPUs (AMD EPYC)."]}